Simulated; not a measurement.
{"formula": "Ca5V3O13", "space_group": "P6_3/m", "property": "relaxed structure and formation energy", "method": {"name": "r²SCAN", "program": "dft", "known_error": "On oxides and halides in our tests, it missed measured formation enthalpies by 0.07 eV per atom and volumes by 1% on average. Its competing phases and elements may have used any of our builds. Put on one zero, their energies agreed within 0.13 meV per atom in nine of ten, but about one magnetic run in fifty ended in another state."}, "notes": ["A learned potential took the relaxation's first steps, and DFT finished it. No distortion of lower symmetry was looked for, except any that an order of spins or orbitals brings, so the crystal may be unstable against one.", "The hull is built from a list of measured and predicted phases of these elements, in the same method. Most of those were relaxed by a learned potential and then loosely by DFT, which in a few left the potential's cell as it was.", "In our tests the cohesive energies of 22 transition metals missed by 0.4 eV per atom on average, and a compound carries its elements' errors in proportion.", "A label such as Ca1 counts that element's sites, in the structure's order.", "The formation energy is relative to fcc Ca, bcc V and O₂ molecules.", "Our list of phases has no other structure of this formula, so none was compared.", "Where the moments lie on non-metals, the gap in r²SCAN can be far narrower than a hybrid functional's.", "r²SCAN can choose the wrong magnetic order, or give one to a crystal that really has none."], "values": {"formation_energy_eV_per_atom": -3.019, "energy_above_hull_meV_per_atom": 9, "cohesive_energy_eV_per_atom": 5.94, "band_gap_eV": 1.9, "gap_is_direct": false, "least_direct_gap_eV": 1.92, "density_g_per_cm3": 3.21, "volume_Å3_per_atom": 13.81, "magnetic_order": "antiferromagnetic", "kind_of_order_is_decided_in_this_method": true, "net_moment_μB_per_formula_unit": 0.0, "dimensions_of_bonding": 3, "is_polar": false, "nearest_neighbours_Å": {"V–O": 1.7, "Ca–O": 2.32}, "neighbours": {"Ca1": "9 O (3 at 2.37, 3 at 2.45 and 3 at 2.93 Å)", "Ca2": "7 O (6 at 2.32 to 2.46 and 1 at 3.08 Å) and 1 V at 3.09 Å [distorted CaO₇ pentagonal bipyramid; 3 more O at 3.65 to 3.67 Å]", "V": "4 O (3 at 1.70 and 1 at 1.73 Å) [VO₄ tetrahedron, angles 104 to 112°]", "O1": "3 Ca at 2.43 Å", "O2 and O4": "1 V at 1.70 Å and 3 Ca (2 at 2.32 to 2.46 and 1 at 2.93 to 3.08 Å)", "O3": "1 V at 1.73 Å and 3 Ca (1 at 2.38 and 2 at 2.45 Å)"}, "shortest_distances_of_other_pairs_Å": {"Ca–Ca": 3.41}, "lowest_mixture_of_other_formulas": [{"formula": "Ca10V6O25", "space_group": "P-6", "share_of_atoms": 0.651, "formation_energy_eV_per_atom": -3.093, "structure_is_from": "the Materials Project"}, {"formula": "Ca5V3O12(O2)", "space_group": "P6_3/m", "share_of_atoms": 0.349, "formation_energy_eV_per_atom": -2.906, "structure_is_by_analogy": true}], "energy_above_that_mixture_meV_per_atom": 9}, "structure": {"cell": {"a": 9.858, "c": 6.892}, "sites": [["Ca", "4f", "1/3", "2/3", 0.0026], ["Ca", "6h", 0.2527, 0.0123, 0.25], ["V", "6h", 0.4032, 0.3728, 0.25], ["O", "2a", 0, 0, 0.25], ["O", "6h", 0.1655, 0.6657, 0.25], ["O", "6h", 0.5312, 0.1365, 0.25], ["O", "12i", 0.0885, 0.3392, 0.5548]], "relaxed_in": "r²SCAN", "before_relaxation": {"source": "a calculated one from the Alexandria database", "space_group": "P6_3/m", "cell": {"a": 10.118, "c": 6.88}, "sites": [["Ca", "4f", "1/3", "2/3", 0.0029], ["Ca", "6h", 0.2558, 0.0239, 0.25], ["V", "6h", 0.4062, 0.3773, 0.25], ["O", "2a", 0, 0, 0.25], ["O", "6h", 0.1632, 0.6537, 0.25], ["O", "6h", 0.5328, 0.1398, 0.25], ["O", "12i", 0.0838, 0.3385, 0.5516]]}}, "notes_on_the_results": {"notes": ["Through its 9 O, Ca1 shares faces with 2 Ca, edges with 6 Ca and 3 V, and corners with 3 V. Through its 7 O, Ca2 shares edges with 4 Ca and 1 V, and corners with 6 Ca and 4 V. Through its 4 O, V shares edges with 3 Ca, and corners with 6 Ca.", "The relaxed crystal is itself among the listed phases, one from the Materials Project, and the Materials Project or the COD lists a sample in its space group. But such lists sometimes leave out a sample's hydrogen, and with so much oxygen that one may really be a hydrate or a hydroxide, so this crystal needn't have been made.", "The band gap is indirect, from H to A. The least direct gap lies at H."]}, "run_times": {"relaxation_and_ground_state": ["The learned potential PET-OMat, first guess at the structure, which DFT may not use (42 atoms): 12 s on 4 vCPUs (Intel Xeon).", "r²SCAN single point, 7 runs (spin-polarised): from 17 s (42 atoms, 36 k-points) to 43 s (42 atoms, 96 k-points) on 16 vCPUs (AMD EPYC), summing to 3.3 min.", "r²SCAN single point, 4 runs (42 atoms, light settings): from 16 s (12 k-points) to 36 s (12 k-points, spin-polarised) on 4 vCPUs (AMD EPYC), summing to 1.9 min.", "r²SCAN relaxation (42 atoms, 45 k-points, spin-polarised, 7 steps): 40 s on 16 vCPUs (AMD EPYC).", "r²SCAN single point with band energies, 2 runs (42 atoms, 96 k-points, spin-polarised): 78 s (bands at 27 k-points) and 99 s (bands at 48 k-points) on 16 vCPUs (AMD EPYC).", "Together these used 2.0 vCPU-hours."]}}